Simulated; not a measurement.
{"reaction": "TaF4(NHMe) → TaF4 + NHMe", "what": "Loss of NHMe from tetrafluoro(methylamido)tantalum as a radical, in the gas", "ligands": {"NHMe": "methylamido"}, "about": "Each species is calculated as one uncharged molecule in vacuum, in its lowest form found, whatever its form in a real solid, liquid or vapour. Molecules are chosen to fill series, and some have never been made.", "series": ["Loss of X from TaF4X as a radical, in the gas"], "method": {"program": "The DFT code, in Gaussian basis sets, with all electrons and scalar relativity (X2C).", "structures": "Shapes, conformers and spins were searched with the learned potential OrbMol-v2. The lowest few of each spin were then relaxed in PBE0-D3(BJ), which also gave the harmonic vibrations. That used x2c-TZVPPall on C and H, and the energies' basis on other atoms.", "energies": "Single points on those structures, each with a search for lower electronic states, in x2c-TZVPPall (quadruple zeta from K on) with added diffuse functions, and with no counterpoise correction. Open shells are unrestricted, and so is a singlet where that lowers it. Each species has the spin that is lowest in ωB97M-V, which is the main method. ωB97M(2) is a double hybrid. Its second-order term can fail badly for a partly filled d shell, above all in the first row.", "CCSD(T)": "On restricted Hartree–Fock orbitals, in x2c-TZVPPall, plus MP2's change on going to x2c-QZVPPall with added diffuse functions. Hf to Hg instead have cc-pwCVTZ-PP and cc-pwCVQZ-PP, with core potentials. The valence is correlated, with any shells just under it, and the rest is frozen. It isn't extrapolated to a complete basis.", "thermal_terms": "An ideal gas at 1 bar, of rigid rotors with PBE0-D3(BJ)'s unscaled harmonic vibrations. The entropy of modes under about 100 cm⁻¹ is damped by Grimme's formula. Only one conformer counts, so entropies and free energies of floppy molecules are rough. All the methods share these terms, and the spin–orbit shift.", "charges_and_bond_orders": "Intrinsic charges and spin populations come from the DFT code's own form of intrinsic atomic orbitals, and bond orders are Wiberg–Mayer indices in similar orbitals.", "spin_orbit_coupling": "Its shift is that of self-consistent two-component PBE0, in a triple-zeta basis with spin–orbit core potentials on heavy atoms. A light degenerate radical has its first-order lowering instead, and a free F, Cl or Br atom has its hydride's shift plus that lowering (an atom's from the DFT code's built-in PBE atom)."}, "check_against_measurements": "This reaction counts as unchecked, as the check had too few cases like it. On 30 measured transition metals' bond enthalpies (nearly all to F, Cl or methyl, and none of them to Zr or Hf), ωB97M-V is off by a mean of 18 kJ/mol (4.8%), and passes the marks that were set beforehand.", "check_of_the_search": "Of 139 random reactions that were searched again, with 2.5 times the effort and other random starts, 0 of 263 species and 2 of 32 saddles came out over 4 kJ/mol lower. The largest fall in a barrier was 41 kJ/mol (13%). The reaction enthalpies moved by a mean of 0.1 kJ/mol (0.04%). That leaves out 1 whose repeat hadn't ended.", "products_less_reactants": {"enthalpy_at_298_K_kJ_per_mol": {"ωB97M-V": 380.8, "PBE0-D3(BJ)": 372.8, "r²SCAN-D4": 370.8, "ωB97M(2)": 392.9, "CCSD(T)": 392.5}, "agreement": "The 5 values agree on its sign. They span 22 kJ/mol, or 6% of ωB97M-V's.", "its_parts_kJ_per_mol": {"ωB97M-V electronic energy": 395.2, "spin–orbit shift": -1.1, "PBE0-D3(BJ) zero-point energy": -16.1, "heating to 298 K": 2.8}, "PBE0-D3(BJ)_entropy_at_298_K_J_per_mol_K": 178, "ωB97M-V_Gibbs_energy_at_1_bar_kJ_per_mol": {"298 K": 328, "500 K": 291, "700 K": 255}, "D3(BJ)_dispersion's_part_of_PBE0's_value_kJ_per_mol": 8.7}, "the_broken_bond_in_PBE0-D3(BJ)": {"ligand": "NHMe", "distances_Å": {"Ta–N": 1.937}, "bond_order": 1.14, "relaxed_force_constant_N_per_m": 422, "ligand's_intrinsic_charge_e": -0.19, "ligand's_Bader_charge_e": -0.42, "electronic_energy_to_part_the_unrelaxed_fragments_kJ_per_mol": 433, "their_relaxation_afterwards_kJ_per_mol": {"the rest": -43, "the ligand": -4}}, "ceilings_on_the_rate": {"method": "A rough ceiling, as no path was searched: the equilibrium constant, times the rate at which the two products would rejoin if every collision of hard spheres 5 Å across did so, and at most kT/h. A barrier to rejoining, a change of spin or the need to line up makes the real rate lower, perhaps by powers of ten. It's the forward rate alone, in the high-pressure limit, so a small molecule at a reactor's pressure can be far slower, and a surface far faster. The rates aren't checked against measurements, and an error of 10 kJ/mol changes one 8-fold at 300 °C. The methods share their entropies, whose error can be tenfold too, and isn't in the spread.", "200 °C": {"log10_of_the_rate_per_s": {"ωB97M-V": -22.8, "PBE0-D3(BJ)": -21.9, "r²SCAN-D4": -21.7, "ωB97M(2)": -24.1, "CCSD(T)": -24.1}, "spread_across_methods_in_powers_of_ten": 2.4, "in_ωB97M-V": {"set_by": "the products' parting", "ΔH_kJ_per_mol": 379, "log10_of_the_prefactor_of_exp(−ΔH/RT)_per_s": 19.1}}, "300 °C": {"log10_of_the_rate_per_s": {"ωB97M-V": -15.5, "PBE0-D3(BJ)": -14.7, "r²SCAN-D4": -14.6, "ωB97M(2)": -16.6, "CCSD(T)": -16.5}, "spread_across_methods_in_powers_of_ten": 2.0, "in_ωB97M-V": {"set_by": "the products' parting", "ΔH_kJ_per_mol": 378, "log10_of_the_prefactor_of_exp(−ΔH/RT)_per_s": 19.0}}, "400 °C": {"log10_of_the_rate_per_s": {"ωB97M-V": -10.4, "PBE0-D3(BJ)": -9.7, "r²SCAN-D4": -9.6, "ωB97M(2)": -11.3, "CCSD(T)": -11.3}, "spread_across_methods_in_powers_of_ten": 1.7, "in_ωB97M-V": {"set_by": "the products' parting", "ΔH_kJ_per_mol": 377, "log10_of_the_prefactor_of_exp(−ΔH/RT)_per_s": 18.9}}}, "species": [{"species": "TaF4(NHMe)", "name": "tetrafluoro(methylamido)tantalum", "formula": "CH4F4NTa", "spin": "singlet", "starts_relaxed": {"by the learned potential": 24, "by DFT, until clearly higher": 1}, "in_PBE0-D3(BJ)": {"bonds_to_the_centre": [{"ligand": "F", "count": 2, "distances_Å": {"Ta–F": 1.879}, "bond_order": 0.79, "relaxed_force_constant_N_per_m": 429, "ligand's_intrinsic_charge_e": -0.48}, {"ligand": "F", "count": 2, "distances_Å": {"Ta–F": 1.863}, "bond_order": 0.8, "relaxed_force_constant_N_per_m": 449, "ligand's_intrinsic_charge_e": -0.47}, {"ligand": "NHMe", "count": 1, "distances_Å": {"Ta–N": 1.937}, "bond_order": 1.14, "relaxed_force_constant_N_per_m": 422, "ligand's_intrinsic_charge_e": -0.19}], "angles_degrees": {"F–Ta–F": [91, 125, 175], "F–Ta–N": [87, 88, 118]}, "centre's_charge_e": {"intrinsic": 2.11, "Bader": 3.12}, "dipole_moment_D": 2.95, "highest_filled_level_eV": -8.23, "orbital_gap_eV": 6.09, "zero_point_energy_kJ_per_mol": 166.4, "entropy_at_298_K_J_per_mol_K": 407, "strongest_harmonic_infrared_bands_[cm⁻¹,km/mol]": [[555, 86], [645, 342], [682, 174], [1142, 107], [3041, 51]], "atoms_Å": "Ta 0.000 0.000 0.000; F -0.117 -0.037 -1.875; F -0.025 0.084 1.879; F 1.329 1.303 -0.079; F 0.318 -1.835 0.048; C -2.807 0.872 -1.008; N -1.842 0.596 0.042; H -2.355 0.684 -1.979; H -3.687 0.232 -0.908; H -3.131 1.915 -0.975; H -2.216 0.751 0.970"}}, {"species": "TaF4", "name": "tantalum tetrafluoride", "formula": "F4Ta", "spin": "doublet", "⟨S²⟩_in_ωB97M-V": 0.751, "starts_relaxed": {"by the learned potential": 16, "by DFT, until clearly higher": 5}, "in_PBE0-D3(BJ)": {"bonds_to_the_centre": [{"ligand": "F", "count": 4, "distances_Å": {"Ta–F": 1.857}, "bond_order": 0.85, "relaxed_force_constant_N_per_m": 473, "ligand's_intrinsic_charge_e": -0.47}], "angles_degrees": {"F–Ta–F": [97, 140]}, "centre's_charge_e": {"intrinsic": 1.87, "Bader": 2.7}, "centre's_intrinsic_spin_population": 0.96, "dipole_moment_D": 0.0, "highest_filled_level_eV": -6.6, "orbital_gap_eV": 3.92, "zero_point_energy_kJ_per_mol": 21.7, "entropy_at_298_K_J_per_mol_K": 340, "strongest_harmonic_infrared_bands_[cm⁻¹,km/mol]": [[161, 44], [672, 56], [682, 401]], "atoms_Å": "Ta 0.000 0.000 0.000; F 0.083 1.720 -0.693; F -1.391 0.309 1.191; F 1.829 -0.321 0.011; F -0.521 -1.708 -0.510"}}, {"species": "NHMe", "name": "methylaminyl radical", "formula": "CH4N", "smiles": "C[NH]", "spin": "doublet", "⟨S²⟩_in_ωB97M-V": 0.754}], "run_times": ["search over shapes, conformers and spins, with the learned potential OrbMol-v2, 3 runs (5 to 11 atoms): 15 to 41 s each on 4 vCPUs (AMD EPYC).", "PBE0-D3(BJ) relaxations and vibrations, in the DFT code (11 atoms): 184 s on 8 vCPUs (AMD EPYC).", "single points in four functionals, with PBE0's charges and bond orders, in the DFT code (11 atoms): 102 s on 8 vCPUs (AMD EPYC).", "PBE0-D3(BJ) relaxations and vibrations, in the DFT code, 2 runs (5 to 6 atoms): 23 to 732 s each on 4 vCPUs (AMD EPYC).", "single points in four functionals, with PBE0's charges and bond orders, in the DFT code, 2 runs (5 to 6 atoms): 20 to 60 s each on 4 vCPUs (AMD EPYC).", "PBE0 single points without and with spin–orbit coupling, in the DFT code, 3 runs (5 to 11 atoms): 8 to 18 s each on 4 vCPUs (AMD EPYC).", "CCSD(T) in a triple-zeta basis, and MP2 in a quadruple-zeta one, in the DFT code (11 atoms): 212 s on 16 vCPUs (AMD EPYC).", "CCSD(T) in a triple-zeta basis, and MP2 in a quadruple-zeta one, in the DFT code (5 atoms): 168 s on 8 vCPUs (AMD EPYC).", "CCSD(T) in a triple-zeta basis, and MP2 in a quadruple-zeta one, in the DFT code (6 atoms): 11 s on 4 vCPUs (AMD EPYC).", "PBE0-D3(BJ) single points of the two unrelaxed fragments, in the DFT code (5 atoms): 18 s on 4 vCPUs (AMD EPYC)."]}